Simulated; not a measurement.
{"formula": "Ir3Se8", "space_group": "R-3", "property": "dilute substitutional solute", "of": {"solute": "Mn"}, "method": {"name": "r²SCAN supercell, relaxed in a fixed cell and corrected for its strain", "program": "dft", "known_error": "In pure non-magnetic metals, plain r²SCAN missed 22 measured heats of solution by 0.13 eV on average and up to 0.5, 32 changes of volume by 0.6 Å³ and up to 3.8, with transition metals' the worst, and 18 bindings with a vacancy by 0.07 eV and up to 0.2, and all three heats at saturation were 0.3 to 0.7 eV too high; no compound was checked."}, "notes": ["One atom of Mn took the place of one of Ir or Se in a supercell of 77 atoms that repeats every 10.4 Å, and the atoms were relaxed in the fixed cell. Each of three unlike sites was calculated.", "An element's sites are numbered in the order in which the structure lists them.", "The values leave out spin–orbit coupling."], "structure": {"cell": {"a": 8.519, "c": 10.394}, "sites": [["Ir", "9d", 0.5, 0, 0.5], ["Se", "6c", 0, 0, 0.1264], ["Se", "18f", 0.0101, 0.2571, 0.3733]], "relaxed_in": "r²SCAN", "starting_structure": "a calculated one from the Materials Project"}, "values": {"replaces": "Ir", "heat_of_solution_from_its_element_eV": -1.83, "chemical_potential_of_the_replaced_atom_for_that_heat_from_its_element_eV": -1.3, "heat_of_solution_at_saturation_eV": 0.19, "change_of_volume_Å3_per_solute_atom": 5.3, "solute_moment_μB": 4.0}, "ground_state": {"method": "r²SCAN", "program": "dft", "energy_above_hull_meV_per_atom": 0, "magnetic_order": "none"}, "notes_on_the_results": {"notes": ["Its heat of solution on Ir is −1.83 eV, counted from antiferromagnetic δ-Mn (space group Im-3m, lower in r²SCAN than its usual form), so dissolving it gives off heat. That is for the growth of the host that favours the solute most, with a chemical potential, counted from the element at 0 K, of −1.30 eV for Ir, in equilibrium with elemental Se. The heat would be −0.11 eV on Se1 and 0.27 eV on Se2, in the growth that favours each. So those differences needn't be site preferences. The Mn prefers the site of Ir to that of Se1 by 1.80 eV where the host is grown poorest in Ir, and the site of Ir to that of Se1 by 1.52 eV where it is poorest in Se. At saturation the heat on Ir is 0.19 eV, with chemical potentials, counted from the elements at 0 K, of −2.02 eV for Mn and −1.30 eV for Ir, in equilibrium with elemental Se and solid MnSe₂ (structure by analogy). That heat depends on how stable solid MnSe₂ really is, for which only a predicted structure was used. The higher the heat at saturation, the less dissolves.", "With the Mn on Ir, relaxing moves the nearest atoms: 6 Se by 0.08 Å outwards on average. The Mn stays on the site, and as nearest neighbours has 6 Se at 2.53 to 2.61 Å. By the cell's stress and the host's bulk modulus, each atom of Mn would swell the crystal by 5.3 Å³, or 27% of a mean atom's volume. The Mn has a moment of 4.01 μB. A real solute's may fluctuate or be screened, which this calculation can't show, and its size and heat depend on it. The cell has a net moment of 4.33 μB, along the solute's.", "On Se1 the Mn would change the volume by +1.4 Å³, has a moment of 4.11 μB, and has 1 Se at 2.54 Å and 3 Ir at 2.59 Å. On Se2 it would change the volume by −2.1 Å³, has a moment of 4.10 μB, and has 2 Se at 2.52 to 2.83 Å and 2 Ir at 2.62 to 2.65 Å.", "No site between the atoms was calculated. Each cell was relaxed again after the Mn had been pushed 0.3 Å off its place, so that no symmetry could hold it. That gained no more than 0.02 eV. A lower form may still have been missed. Zero-point motion and the entropy of vibrations are left out."]}, "run_times": {"this_property": ["Choice of a supercell: 2 s on 16 vCPUs (Intel Xeon).", "r²SCAN single point, 9 runs: from 10 s (11 atoms, 784 k-points) to 16 min (77 atoms, 112 k-points, spin-polarised) on 16 vCPUs, summing to 45 min.", "r²SCAN relaxation in a fixed cell, 12 runs (77 atoms, 3×3×3 k-mesh): from 96 s (7 steps) to 27 min (spin-polarised, 9 steps) on 16 vCPUs, summing to 1.8 h.", "Together these used 41 vCPU-hours.", "Its runs, timed or not, include those on the perfect crystal, but not any shared ones behind its elements' energies and its competing phases."]}}